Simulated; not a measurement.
{"formula": "VRu3Si", "space_group": "Cmcm", "property": "magnetic ground state among collinear orders", "method": {"name": "r²SCAN", "program": "dft", "known_error": "On metals of V to Ni other than oxides and halides in our tests, it told rightly whether a magnet has a net moment or is an antiferromagnet in 82 of 96, made strong magnets' net moments 14% too large on average, and gave moments to 13 of 22 that have no magnetic order. Its competing phases and elements may have used any of our builds. Put on one zero, their energies agreed within 0.13 meV per atom in nine of ten, but about one magnetic run in fifty ended in another state."}, "structure": {"cell": {"a": 4.131, "b": 15.341, "c": 4.126}, "sites": [["V", "4c", 0, 0.1482, 0.25], ["Ru", "4c", 0, 0.5616, 0.25], ["Ru", "4c", 0, 0.7497, 0.25], ["Ru", "4c", 0, 0.9375, 0.25], ["Si", "4c", 0, 0.3463, 0.25]], "relaxed_in": "r²SCAN", "starting_structure": "a calculated one from the Alexandria database"}, "values": {"magnetic_order": "none", "kind_of_order_is_decided_in_this_method": true, "net_moment_μB_per_formula_unit": 0.0}, "ground_state": {"method": "r²SCAN", "program": "dft", "energy_above_hull_meV_per_atom": 62}, "notes_on_the_results": {"notes": ["No lower state came from starting with parallel or opposed spins."]}}